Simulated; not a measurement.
{"formula": "K3LiPa2S6", "space_group": "C2/m", "property": "altermagnetism and spin splitting", "method": {"name": "r²SCAN+rVV10", "program": "dft", "known_error": "Its classing of a given order agreed with a second analysis for all 137 antiferromagnets in our tests, so it is as sure as the calculated order and structure."}, "notes": ["The values leave out spin–orbit coupling.", "The remaining notes are on the crystal's structure and ground state.", "Few compounds of Pa have been made, so a missing competing phase is likelier than usual.", "A partly filled 5f shell has several states in r²SCAN, and a calculation can end in one that is up to 0.1 eV per atom above the lowest, with another gap and another ranking of the magnetic orders.", "The moments on protactinium are the spins alone, without the orbital moment, which opposes the spin and is usually as large or larger. The real moments on protactinium, and their order, may be quite different, or they may vanish.", "r²SCAN puts the filled 5f levels of protactinium too high and the empty ones too low, so the real gap may be much wider than r²SCAN's.", "With spin–orbit coupling a gap in r²SCAN+rVV10 is usually too narrow, so it needn't be nearer the real one than the gap without.", "r²SCAN+rVV10 can choose the wrong magnetic order, or give one to a crystal that really has none."], "structure": {"cell": {"a": 7.065, "b": 12.243, "c": 7.601, "beta": 107.89}, "sites": [["K", "2a", 0, 0, 0], ["K", "4g", 0, 0.3402, 0], ["Li", "2d", 0, 0.5, 0.5], ["Pa", "4h", 0, 0.1672, 0.5], ["S", "4i", 0.2235, 0, 0.7026], ["S", "8j", 0.2417, 0.3269, 0.7064]], "relaxed_in": "r²SCAN+rVV10", "starting_structure": "a calculated one from the Alexandria database"}, "values": {"is_altermagnet": false, "largest_spin_moment_within_a_sphere_μB": 0.92}, "ground_state": {"method": "r²SCAN+rVV10", "program": "dft", "energy_above_hull_meV_per_atom": 8, "magnetic_order": "antiferromagnetic"}, "notes_on_the_results": {"notes": ["In the calculated order, spins are opposed in all of the Pa–Pa pairs at 4.07 Å and in all at 4.09 Å. The real crystal's pattern can be another.", "It isn't an altermagnet, since an inversion takes one spin's atoms to the other's, which makes the two spins' bands the same at every k-point. None of the orders that were searched is one."]}}